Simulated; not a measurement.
{"formula": "ScHfTaO6", "space_group": "P4_2nm", "property": "relaxed structure and formation energy", "method": {"name": "r²SCAN", "program": "dft", "known_error": "On oxides and halides in our tests, it missed measured formation enthalpies by 0.07 eV per atom and volumes by 1% on average. Its competing phases and elements may have used one too. Put on one zero, their energies agreed within 0.13 meV per atom in nine of ten, but about one magnetic run in fifty ended in another state."}, "notes": ["A learned potential took the relaxation's first steps, and DFT finished it. No distortion of lower symmetry was looked for, except any that an order of spins or orbitals brings, so the crystal may be unstable against one.", "The values with spin–orbit coupling rest on a further run, with no atom moved. All the others leave it out.", "The hull is built from a list of measured and predicted phases of these elements, in the same method. Most of those were relaxed by a learned potential and then loosely by DFT, which in a few left the potential's cell as it was.", "In our tests the cohesive energies of 22 transition metals missed by 0.4 eV per atom on average, and a compound carries its elements' errors in proportion.", "A label such as O1 counts that element's sites, in the structure's order.", "Our list of phases has no other structure of this formula, so none was compared.", "In a wide-gap oxide of Ti, V, Nb, Ta, Mo or W, the gap in r²SCAN is typically 0 to 15% below the measured edge of absorption, by our tests."], "structure": {"cell": {"a": 4.789, "c": 9.481}, "sites": [["Sc", "2a", 0, 0, 0], ["Hf", "2a", 0, 0, 0.3329], ["Ta", "2a", 0, 0, 0.6671], ["O", "4c", 0.1904, 0.1904, 0.5073], ["O", "4c", 0.1931, 0.1931, 0.8248], ["O", "4c", 0.2046, 0.2046, 0.1698]], "relaxed_in": "r²SCAN", "before_relaxation": {"source": "a calculated one from the Alexandria database", "space_group": "P4_2nm", "cell": {"a": 4.828, "c": 9.528}, "sites": [["Sc", "2a", 0, 0, 0], ["Hf", "2a", 0, 0, 0.3328], ["Ta", "2a", 0, 0, 0.6672], ["O", "4c", 0.1899, 0.1899, 0.5065], ["O", "4c", 0.1939, 0.1939, 0.8247], ["O", "4c", 0.2039, 0.2039, 0.1703]]}}, "values": {"formation_energy_eV_per_atom": -3.559, "energy_above_hull_meV_per_atom": 29, "cohesive_energy_eV_per_atom": 7.49, "band_gap_eV": 3.98, "gap_is_direct": false, "least_direct_gap_eV": 4.03, "density_g_per_cm3": 7.64, "volume_Å3_per_atom": 12.08, "magnetic_order": "none", "formation_energy_with_spin_orbit_eV_per_atom": -3.556, "band_gap_with_spin_orbit_eV": 3.95, "least_direct_gap_with_spin_orbit_eV": 3.98, "dimensions_of_bonding": 3, "is_polar": true, "nearest_neighbours_Å": {"Ta–O": 1.99, "Hf–O": 2.08, "Sc–O": 2.1}, "neighbours": {"Sc": "6 O (2 at 2.10, 2 at 2.11 and 2 at 2.12 Å) [ScO₆ octahedron, angles 76 to 101°]", "Hf": "6 O (4 at 2.08 and 2 at 2.10 Å) [HfO₆ octahedron, angles 76 to 100°]", "Ta": "6 O (4 at 1.99 and 2 at 2.00 Å) [TaO₆ octahedron, angles 81 to 98°]", "O1": "1 Ta at 1.99 Å, 1 Hf at 2.10 Å and 1 Sc at 2.10 Å", "O2": "1 Ta at 1.99 Å, 1 Hf at 2.08 Å and 1 Sc at 2.11 Å", "O3": "1 Ta at 2.00 Å, 1 Hf at 2.08 Å and 1 Sc at 2.12 Å"}, "shortest_distances_of_other_pairs_Å": {"Sc–Hf": 3.16, "Sc–Ta": 3.16, "Hf–Ta": 3.17}, "lowest_mixture_of_other_formulas": [{"formula": "ScTaO4", "space_group": "P2/c", "share_of_atoms": 0.667, "formation_energy_eV_per_atom": -3.481, "structure_is_from": "the Materials Project"}, {"formula": "HfO2", "space_group": "P2_1/c", "share_of_atoms": 0.333, "formation_energy_eV_per_atom": -3.802, "structure_is_from": "the Materials Project"}], "energy_above_that_mixture_meV_per_atom": 29}, "notes_on_the_results": {"notes": ["Through its 6 O, Sc shares edges with 1 Hf and 1 Ta, and corners with 4 Hf and 4 Ta. Through its 6 O, Hf shares edges with 1 Sc and 1 Ta, and corners with 4 Sc and 4 Ta. Through its 6 O, Ta shares edges with 1 Sc and 1 Hf, and corners with 4 Sc and 4 Hf.", "The formation energy is relative to hcp Sc (ferromagnetic in r²SCAN, unlike the real metal; the moments lower that metal by about 40 meV per Sc atom), hcp Hf, bcc Ta and O₂ molecules.", "No moments survive from a start with parallel spins.", "The band gap is indirect, from Γ to a point near k = (0.25, 0, 0). The least direct gap lies at Γ. Here k is in the reciprocal axes of the conventional cell."]}, "run_times": {"relaxation_and_ground_state": ["The learned potential PET-MAD, first guess at the structure, which DFT may not use (18 atoms): 13 s on 4 vCPUs (AMD EPYC).", "r²SCAN single point, 3 runs (18 atoms): from 8 s (36 k-points) to 20 s (75 k-points, spin-polarised) on 4 vCPUs (AMD EPYC), summing to 46 s.", "r²SCAN relaxation (18 atoms, 75 k-points, 6 steps): 23 s on 4 vCPUs (AMD EPYC).", "r²SCAN single point with band energies, 2 runs (18 atoms, 75 k-points): 19 s (bands at 30 k-points) and 24 s (bands at 46 k-points) on 4 vCPUs (AMD EPYC).", "r²SCAN+SOC single point with band energies (18 atoms, 36 k-points, bands at 11 k-points): 19 s on 16 vCPUs (AMD EPYC).", "Together these used 13 vCPU-minutes."]}}